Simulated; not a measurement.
{"formula": "TaVFe4", "space_group": "F-43m", "property": "plasma frequency and Fermi velocity", "method": {"name": "r²SCAN", "program": "The DFT code and BoltzTraP2 26.3.1", "known_error": "In our tests on 28 metals, its plasma frequencies missed the measured ones by 13% in the median and were mostly too high, most of all in the magnets Fe and FeSn, at 1.7 and 2.6 times the measured."}, "notes": ["BoltzTraP2 interpolated the bands from 560 irreducible k-points. The sums over the Fermi surface are at 300 K, without spin–orbit coupling. The plasma frequency is Drude's, unscreened. All electrons are taken to have one mean free path λ, which isn't calculated. Correlations that make electrons heavier are left out.", "These are the figures of the magnetic order that is given, and can change much with that order.", "The remaining notes are on the crystal's structure and ground state.", "r²SCAN puts the magnetic metals Cr, Fe and Co too low in energy beside many of their compounds, so one that has been made can seem unstable, most of all where that element is among its competing phases.", "r²SCAN can give a metal moments that are too large, or that the real one lacks, and can choose the wrong order."], "structure": {"cell": {"a": 6.761}, "sites": [["Ta", "4a", 0, 0, 0], ["V", "4c", 0.25, 0.25, 0.25], ["Fe", "16e", 0.6248, 0.6248, 0.6248]], "relaxed_in": "r²SCAN", "starting_structure": "a calculated one from the Alexandria database"}, "values": {"plasma_frequency_eV": 3.12, "rms_fermi_velocity_1e5_m_per_s": 2.31, "resistivity_times_mean_free_path_1e-16_ohm_m2": 13.7, "spin_polarisation_of_current_percent": 43}, "ground_state": {"method": "r²SCAN", "program": "dft", "energy_above_hull_meV_per_atom": 100, "magnetic_order": "ferrimagnetic"}, "notes_on_the_results": {"notes": ["The mean plasma frequency is 2.64 eV for the majority spin and 1.67 eV for the minority spin, which add in squares. In these sums the two spins have 0.28 and 0.61 states per eV and atom, with root-mean-square velocities of 3.47 and 1.50 × 10⁵ m/s. With one relaxation time, the current's spin polarisation is 43%, in favour of the majority spin."]}, "run_times": {"this_property": ["r²SCAN single point with band energies, 2 runs (6 atoms, 11×11×11 k-mesh, spin-polarised): 23 s (bands at 45 k-points) and 28 s (bands at 104 k-points) on 4 vCPUs (AMD EPYC).", "r²SCAN single point with band energies, 5 runs (6 atoms, 11×11×11 k-mesh, spin-polarised): from 14 s (bands at 220 k-points) to 20 s (bands at 320 k-points) on 16 vCPUs, summing to 91 s.", "BoltzTraP2, band interpolation and Boltzmann transport, 4 runs (6 atoms, 12 bands): from 7 s (104 irreducible k-points) to 14 s (560 irreducible k-points) on 4 vCPUs (AMD EPYC), summing to 41 s.", "Together these used 30 vCPU-minutes."]}}